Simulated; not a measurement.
{"formula": "YRu2SiP", "space_group": "I4mm", "property": "electric field gradients and quadrupole couplings", "method": {"name": "r²SCAN", "program": "dft", "known_error": "In our tests on 74 crystals, 83 quadrupole couplings of various elements lay typically 10% from the measured ones, and within 25% four times in five, though small ones can be far off."}, "notes": ["The gradients are for atoms at rest. Vzz is the tensor's principal value of largest size. A coupling is the size of eQVzz/h, for the isotope's tabulated quadrupole moment Q (Stone, IAEA, INDC(NDS)-0833, 2021)."], "caution": "Some of these results are doubtful; see the notes after them.", "structure": {"cell": {"a": 4.095, "c": 9.533}, "sites": [["Y", "2a", 0, 0, 0], ["Ru", "4b", 0, 0.5, 0.246], ["Si", "2a", 0, 0, 0.3712], ["P", "2a", 0, 0, 0.6289]], "relaxed_in": "r²SCAN", "starting_structure": "a calculated one from the Open Quantum Materials Database"}, "values": {"sites": {"Y": {"Vzz_1e21_V_per_m2": -6.94, "asymmetry": 0.0}, "Ru": {"Vzz_1e21_V_per_m2": 2.58, "asymmetry": 0.53, "Vzz_axis": "along c", "isotope": "101Ru", "quadrupole_coupling_size_MHz": 28.7, "highest_NQR_line_MHz": 8.2}, "Si": {"Vzz_1e21_V_per_m2": 2.73, "asymmetry": 0.0}, "P": {"Vzz_1e21_V_per_m2": 2.23, "asymmetry": 0.0}}}, "ground_state": {"method": "r²SCAN", "program": "dft", "energy_above_hull_meV_per_atom": 0, "magnetic_order": "none"}, "notes_on_the_results": {"notes": ["By Löwdin's projections, Ru's d orbitals hold 7.56 electrons, and dxy + dx²−y² − (dxz + dyz)/2 − dz² is −0.18, with z along the axis of Vzz. These counts move charge from anions to cations, so they compare only between sites with like neighbours, and to about 0.03 electron. A positive imbalance makes Vzz more positive, but uneven p orbitals, which aren't counted, often outweigh it.", "At Y, Si and P, a coarser mesh of k-points may change the gradient by up to a quarter, or by 0.04 × 10²¹ V/m² where it is small."]}, "run_times": {"this_property": ["r²SCAN single point with electric field gradients, 2 runs (5 atoms): 16 s (2,304 k-points) and 25 s (4,800 k-points) on 4 vCPUs (AMD EPYC).", "r²SCAN single point (5 atoms, 1,152 k-points): 13 s on 4 vCPUs (AMD EPYC).", "Together these used 3.6 vCPU-minutes."]}}